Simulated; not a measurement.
{"material": "amorphous Ge₄₂P₈Se₃₁Te₁₉", "family": "selector and phase-change alloys", "design": {"base": "Ge", "second": "Se", "second_percent": 31, "third": "P", "third_percent": 8, "fourth": "Te", "fourth_percent": 19}, "nominal_atomic_percent": {"Ge": 42.0, "P": 8.0, "Se": 31.0, "Te": 19.0}, "method": "A learned potential (a NEP) cooled 6 melts of about 100 atoms (starting temperature 1200 K) at 0.7 K/ps, under 0.3 GPa, and another, PET-MAD, annealed them. r²SCAN+rVV10 then relaxed each glass's atoms and volume at 0 K. The melts were cooled under a load, which was chosen to bring six trial glasses near their measured densities. So fast a quench leaves more disorder than a real glass has, and the composition may really crystallise or unmix. The cells were relaxed in r²SCAN+rVV10 at one k-point, without spin, first by VASP and then more tightly by our DFT code, which moved a cell's atoms by up to 0.06 Å. The density, the neighbours, the spectrum and HSE06's levels are our DFT code's, of the cells as it left them. The moduli, the formation energy and any dielectric constant are VASP's, of the cells as VASP had left them. A cell counts as relaxed if no force is over 0.15 eV/Å. A learned potential proposes how the ions follow a strain or a field, and directions in which it slides are pinned. That can leave one cell's modulus a fifth too high. The moduli are Voigt's averages, an upper bound. Neighbours are counted within 0.4 Å of the sum of their covalent radii but not across four-membered rings, and their means are over the atoms. The mean bond length averages each kind of bond's median. The formation energy is from the elements' crystals and molecules, whose runs had their own cutoff and k-meshes, with no correction. The electrons' responses are plain r²SCAN's. The spectrum is our DFT code's, of independent electrons on a 2×2×2 mesh, with the empty bands raised by HSE06's shift. Tauc's line is fitted where α is 100,000 to 400,000 per cm. The index is at 1550 nm, from that spectrum alone. The index leaves out the defects' absorption, below the Tauc gap or under 0.25 eV in r²SCAN. A nearly gapless cell's index can be a fifth from the others'. In plain r²SCAN the mean gap of the cells is 0.52 eV at Γ, but 0.38 eV on the spectrum's mesh, so a gap at Γ can overstate a cell's band gap.", "check_against_measurements": {"summary": "Against measurements on chalcogenide films and glasses, this method's mean error, and its root-mean-square error in a change, were: density 3% low and 4% (32 cases, and 1 with no value); Young's modulus 14% low and 20% (32 cases); index 7% high and 11% (18 cases); dielectric constant κ 4% high and 24% (8 cases, and 2 with no value); Tauc gap 22% low and 29% (27 cases). Over amorphous materials of all sorts, they were 1% high and 2% for 50 bond lengths, and 1% high and 13% for 53 coordination numbers. Between like materials the Tauc gap did no better than predicting no change. There were too few cases to judge dielectric constant κ. No formation energy or thermal conductivity was compared. The check didn't have our DFT code's relaxation, spectra and levels, so the errors with those are untested.", "properties": {"density": {"bar": "met", "least_change_taken_as_resolved": "10%"}, "Young's modulus": {"bar": "missed, with an error in a change of 20%, against a bar of 13% and 44% for predicting no change", "least_change_taken_as_resolved": "22%"}, "refractive index": {"bar": "missed, with an error in a change of 11%, against a bar of 3.5% and 22% for predicting no change", "least_change_taken_as_resolved": "13%"}, "mean bond length": {"bar": "missed, with an error in a change of 2.7% among films, against a bar of 2% and 22% for predicting no change", "least_change_taken_as_resolved": "4%"}, "mean coordination number": {"bar": "missed, with an error in a change of 13% (15% among films), against a bar of 10% and 69% for predicting no change", "least_change_taken_as_resolved": "17%"}}, "failed": {"Tauc gap, between like materials": "an error in a change of 29%, against a bar of 9% and 24% for predicting no change"}}, "density_g_per_cm3": {"mean": 4.844, "standard_error": 0.032, "cells": 6}, "youngs_modulus_gpa": null, "refractive_index": {"mean": 3.896, "standard_error": 0.065, "cells": 6}, "static_dielectric_constant": {"mean": 21.29, "standard_error": 1.665, "cells": 4}, "tauc_gap_ev": {"mean": 0.636, "standard_error": 0.042, "cells": 6}, "mean_coordination": {"mean": 2.93, "standard_error": 0.014, "cells": 6}, "mean_bond_length_angstrom": {"mean": 2.516, "standard_error": 0.01, "cells": 6}, "formation_energy_ev_per_atom": {"mean": -0.042, "standard_error": 0.003, "cells": 6}, "reuss_lower_bound_on_youngs_modulus_gpa": null, "neighbours": {"Ge": {"Ge": {"number": 0.508, "median_distance_angstrom": 2.553}, "P": {"number": 0.433, "median_distance_angstrom": 2.409}, "Se": {"number": 1.603, "median_distance_angstrom": 2.435}, "Te": {"number": 1.016, "median_distance_angstrom": 2.706}}, "P": {"Ge": {"number": 2.271, "median_distance_angstrom": 2.409}, "P": {"number": 0.792, "median_distance_angstrom": 2.218}, "Se": {"number": 0.25, "median_distance_angstrom": 2.274}, "Te": {"number": 0.167, "median_distance_angstrom": 2.497}}, "Se": {"Ge": {"number": 2.172, "median_distance_angstrom": 2.435}, "P": {"number": 0.065, "median_distance_angstrom": 2.274}}, "Te": {"Ge": {"number": 2.246, "median_distance_angstrom": 2.706}, "P": {"number": 0.07, "median_distance_angstrom": 2.497}, "Te": {"number": 0.105, "median_distance_angstrom": 2.782}}}, "spectrum": {"note": "Near and below the gap it includes the defect states that so fast a quench leaves. There one cell's transition can dominate, and so coarse a mesh can exaggerate it. Points that those lowest transitions dominate are left out.", "photon_energy_ev": [0.1, 1.1, 1.6, 2.1, 2.6, 3.1, 3.6], "epsilon_2": [0.0, 4.462, 6.75, 8.167, 9.71, 11.233, 12.14]}, "each_cells_hse06_gap_between_levels_at_gamma_ev": [0.538, 0.845, 0.708, 0.954, 0.744, 0.902], "hse06_shift_of_the_spectrum_ev": 0.331, "each_cells_refractive_index": [4.161, 3.706, 3.973, 3.852, 3.899, 3.791], "notes_on_the_results": {"why_null": "Values of youngs_modulus_gpa and reuss_lower_bound_on_youngs_modulus_gpa that aren't known to be sound are left out.", "remarks": ["HSE06's highest filled and lowest empty levels at Γ may be a defect's.", "HSE06's shift is how much further apart it puts the six levels on each side of the gap, on average, than r²SCAN does.", "Tauc's line is fitted to the cells' mean r²SCAN spectrum of independent electrons, raised by HSE06's shift, where α is 100,000 to 400,000 cm⁻¹.", "The cells that have a spectrum have a mean density of 4.844 g/cm³.", "These cells' mean spectrum absorbs at the index's wavelength (α is about 20,000 cm⁻¹), so that figure is the real part."]}, "run_times": ["melt and quench on a learned NEP in LAMMPS, and an anneal on PET-MAD-S 1.6, 6 runs (100 atoms): 801 to 1,204 s each on 4 vCPUs (AMD EPYC, Intel Xeon).", "r²SCAN+rVV10 relaxation in our DFT code, 6 runs (100 atoms): 68 to 168 s each on 8 vCPUs (AMD EPYC, Intel Xeon).", "r²SCAN optical spectrum and HSE06 levels in our DFT code, 6 runs (100 atoms): 96 to 145 s each on 16 vCPUs (AMD EPYC, Intel Xeon)."]}